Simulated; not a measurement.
{"formula": "Cs2Rb3InI6", "space_group": "C2/m", "property": "orbital make-up of the electronic states", "method": {"name": "r²SCAN+rVV10, with Löwdin's projections of the states", "program": "our DFT code", "known_error": "In our tests on 61 crystals, our DFT code and VASP agreed within 0.05 eV on a centre and 1 point on a share nine times in ten, but another choice of orbitals often changes a share by 10 to 60% of itself, and typically moves a centre by 0.1 eV, or by 0.3 for an early metal's d and 0.7 for a metal's p."}, "notes": ["Our DFT code projects the states on free atoms' orbitals, made orthogonal by Löwdin's method, and our own script averages over energy, so counts and shares are approximate.", "A shell's centre is the mean energy of the middle 80% of its filled states, over all its element's atoms, and its marks are the means around their 10% and 90% points. Its count includes its share of the bonds, so a formally empty shell has one too.", "Energies are from the valence-band top, and states are counted down to −17 eV. A shell may have gaps between its marks, so its centre is a mean and needn't be a level. Weight in a distant band can pull a mark far out, and the centre too.", "The shares of the highest filled and the lowest empty state are means over any states that are degenerate with them. Those within 0.3 eV can differ, since a flatter band nearby can outweigh that state.", "The rest of the states lies in shells that aren't named, such as most elements' outer s, or in no orbital, as between the atoms. Most metals' empty p shells aren't projected on, so their neighbours' counts and shares take in part of that weight.", "The empty d shell of Cs isn't projected on, so the other atoms' shares take in part of that weight.", "These states are calculated without spin–orbit coupling, which would split Cs 5p, I 5p, In 5p and Rb 4p.", "The remaining notes are on the crystal's structure and ground state.", "The gap of a halide in r²SCAN+rVV10 is typically 25 to 35% too narrow, by our tests.", "With spin–orbit coupling a gap in r²SCAN+rVV10 is usually too narrow, so it needn't be nearer the real one than the gap without."], "values": {"filled_shells": {"Cs 5p": {"electrons_per_atom": 6.0, "centre_eV": -7.63, "lower_mark_eV": -7.7, "upper_mark_eV": -7.6}, "Rb 4p": {"electrons_per_atom": 6.0, "centre_eV": -10.22, "lower_mark_eV": -10.4, "upper_mark_eV": -10.1}, "In 5s": {"electrons_per_atom": 2.0, "centre_eV": -2.45, "lower_mark_eV": -3.5, "upper_mark_eV": -0.1}, "In 5p": {"electrons_per_atom": 0.9, "centre_eV": null, "lower_mark_eV": null, "upper_mark_eV": -1.4}, "I 5p": {"electrons_per_atom": 5.7, "centre_eV": -1.28, "lower_mark_eV": -1.8, "upper_mark_eV": -0.9}}, "shares_within_0.3_eV_of_the_valence_band_top_percent": {"I 5p": 63, "In 5s": 34, "the rest": 4}, "shares_within_0.3_eV_of_the_conduction_band_bottom_percent": {"In 5p": 65, "I 5p": 10, "the rest": 25}, "shares_of_the_highest_filled_state_percent": {"I 5p": 64, "In 5s": 33, "the rest": 2}, "shares_of_the_lowest_empty_state_percent": {"In 5p": 64, "I 5p": 8, "the rest": 28}}, "structure": {"cell": {"a": 9.011, "b": 15.598, "c": 9.039, "beta": 109.47}, "sites": [["Cs", "4g", 0, 0.1652, 0], ["Rb", "2c", 0, 0, 0.5], ["Rb", "4h", 0, 0.3286, 0.5], ["In", "2b", 0, 0.5, 0], ["I", "4i", 0.2714, 0, 0.2567], ["I", "8j", 0.2422, 0.3418, 0.2539]], "relaxed_in": "r²SCAN+rVV10", "starting_structure": "a calculated one from the Alexandria database"}, "ground_state": {"method": "r²SCAN+rVV10", "program": "our DFT code", "energy_above_hull_meV_per_atom": 36, "magnetic_order": "none"}, "notes_on_the_results": {"notes": ["Part of In 5p lies far down, among the s bands, which pull its lower mark down to −11.5 eV, and can pull its centre too, which comes out at −2.66 eV, so neither is given as a value.", "The highest energy at which Cs 5p holds most of the states is −7.55 eV, and the next band begins 3.95 eV above that. The highest energy at which Rb 4p holds most of the states is −10.10 eV, and the next band begins 2.40 eV above that."]}, "run_times": {"this_property": ["Our DFT code, r²SCAN+rVV10 single point with density of states (12 atoms, 48 k-points, 448-point k-mesh for the density of states): 75 s on 16 vCPUs (Intel Xeon)."]}}